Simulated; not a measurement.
{"formula": "C4H12CaO10", "space_group": "P-1", "property": "band gap", "method": {"name": "HSE06, without phonons or spin–orbit coupling, but for the values that name the coupling", "program": "dft"}, "notes": ["Coordinates of k are in the reciprocal axes of the conventional cell."], "values": {"band_gap_eV": 6.14, "gap_type": "indirect", "valence_top_at": "zone-boundary point k = (0, 0.5, 0)", "conduction_bottom_at": "zone-boundary point k = (0.5, 0, −0.5)", "least_direct_gap_eV": 6.24, "least_direct_gap_at": "zone-boundary point k = (0.5, 0, −0.5)", "band_gap_with_spin_orbit_eV": 6.14}, "structure": {"cell": {"a": 6.097, "b": 8.205, "c": 10.229, "alpha": 94.67, "beta": 105.09, "gamma": 108.43}, "sites": [["Ca", "2i", 0.1491, 0.3026, 0.2263], ["H", "2i", 0.0217, 0.2542, 0.7937], ["H", "2i", 0.1827, 0.5112, 0.9313], ["H", "2i", 0.1804, 0.9419, 0.045], ["H", "2i", 0.2122, 0.8629, 0.6338], ["H", "2i", 0.2542, 0.7834, 0.0328], ["H", "2i", 0.2306, 0.0195, 0.4097], ["H", "2i", 0.2825, 1.008, 0.7668], ["H", "2i", 0.2636, 0.2613, 0.6283], ["H", "2i", 0.3315, 0.5265, 0.5684], ["H", "2i", 0.3881, 0.1937, 0.0352], ["H", "2i", 0.4726, 0.1715, 0.4435], ["H", "2i", 0.5122, 0.1589, 0.178], ["C", "2i", 0.0778, 0.369, 0.746], ["C", "2i", 0.1222, 0.6522, 0.3856], ["C", "2i", 0.3108, 0.3745, 0.7087], ["C", "2i", 0.488, 0.3566, 0.837], ["O", "2i", 0.1113, 0.8168, 0.004], ["O", "2i", 0.1185, 0.5232, 0.8348], ["O", "2i", 0.1834, 0.5222, 0.4091], ["O", "2i", 0.2168, 0.8818, 0.7303], ["O", "2i", 0.2129, 0.7997, 0.4636], ["O", "2i", 0.2978, 0.1417, 0.4013], ["O", "2i", 0.3272, 0.5137, 0.1003], ["O", "2i", 0.3541, 0.152, 0.1175], ["O", "2i", 0.416, 0.5319, 0.6668], ["O", "2i", 0.4336, 0.2099, 0.8752]], "relaxed_in": "r²SCAN+rVV10", "starting_structure": "a measured one from the Crystallography Open Database"}, "ground_state": {"method": "r²SCAN+rVV10", "program": "dft", "energy_above_hull_meV_per_atom": 71, "band_gap_eV": 4.84, "magnetic_order": "none"}, "notes_on_the_results": {"notes": ["Spin–orbit coupling doesn't change the gap in r²SCAN on this structure, and so is taken not to change HSE06's.", "The remaining notes are on the crystal's structure and ground state.", "Its volume ends 5% smaller than in the measured structure from which it began. The calculation leaves out thermal and zero-point expansion."], "on_the_method": {"known_error": "In our tests on 19 crystals other than halides to which it gave over 6 eV, HSE06 missed the measured gap, mostly an edge of absorption, by 0.65 eV on average, and was usually too narrow."}}, "run_times": {"this_property": ["HSE06 single point with band energies (54 atoms, 12 k-points, bands at 6 k-points): 53 s on 16 vCPUs (AMD EPYC).", "r²SCAN single point, 2 runs (54 atoms): 11 s (24 k-points) and 20 s (90 k-points) on 16 vCPUs (AMD EPYC).", "r²SCAN single point with band energies, 3 runs (54 atoms, 24 k-points): from 12 s (bands at 15 k-points) to 31 s (bands at 114 k-points) on 16 vCPUs (AMD EPYC), summing to 57 s.", "r²SCAN+SOC single point with band energies (54 atoms, 24 k-points, with a search for the band edges over many further k-points): 30 s on 16 vCPUs (AMD EPYC).", "Together these used 46 vCPU-minutes.", "Of these, the runs added for a study of the band edges with spin–orbit coupling (methods run: r²SCAN, r²SCAN+SOC) used 31 vCPU-minutes.", "A calculation may also rest on runs that weren't added for it."]}}